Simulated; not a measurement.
{"formula": "Ca4PdO6", "space_group": "R-3c", "property": "core-level binding energy in X-ray photoemission", "of": {"line": "Pd 3d5/2"}, "method": {"name": "HSE06 without the valence electrons' spin–orbit coupling, with a core electron taken out of one atom in a supercell of 44 atoms, and the valence electrons relaxed (ΔSCF)", "program": "dft", "known_error": "In our tests without moments, this calculation in HSE06 put 15 measured lines of elements past Ti too low by 0.4 to 2.8 eV, so only differences between one element's crystals should be set against measurements."}, "notes": ["The hole leaves the supercell charged. The DFT code adds 0.54 eV for its periodic images, with the electrons' permittivity of 4.6 to 4.9 that it gives in r²SCAN.", "Counted from the valence band's top, an energy tells as much of that top as of the atom's charge, and a spectrum that is counted from the Fermi level would lie higher.", "The energies are the calculation's own, with no measured line to set their scale. In the supercell, the DFT code's search for a lower state of the electrons was off. Satellites, vibrations and surfaces are left out.", "The remaining notes are on the crystal's structure and ground state.", "In our tests on compounds of Rh, Ir, Pd, Pt or Au with oxygen or a halogen, the gap in r²SCAN was typically 30 to 50% narrower than HSE06's, which may itself be too wide."], "structure": {"cell": {"a": 9.28, "c": 11.182}, "sites": [["Ca", "6a", 0, 0, 0.25], ["Ca", "18e", 0.3662, 0, 0.25], ["Pd", "6b", 0, 0, 0], ["O", "36f", 0.0331, 0.1917, 0.3957]], "relaxed_in": "r²SCAN", "starting_structure": "a calculated one from the Materials Project"}, "values": {"binding_energy_from_the_valence_band_top_eV": 335.75, "counted_from": "the valence band's top"}, "ground_state": {"method": "r²SCAN", "program": "dft", "energy_above_hull_meV_per_atom": 0, "magnetic_order": "none"}, "notes_on_the_results": {"notes": ["The same calculation in plain r²SCAN gives 338.30 eV. Part of that difference is the core's own, and alike in all of the element's crystals."]}, "run_times": {"this_property": ["HSE06 single point (22 atoms, 18 k-points): 11 s on 16 vCPUs (AMD EPYC).", "r²SCAN DFPT permittivity and Born charges with their ground state (22 atoms, 80 k-points, 80-point k-mesh for the density and further k-points of its own for the field's response): 22 s on 16 vCPUs (AMD EPYC).", "pydefect, image-charge correction: 1 s on 4 vCPUs (Intel Xeon).", "HSE06 ΔSCF core-level binding energy from a ground state and a spin-polarised core-hole run (44 atoms, 9 k-points): 4.7 min on 16 vCPUs (AMD EPYC).", "r²SCAN single point (22 atoms, 18 k-points): 4 s on 4 vCPUs (AMD EPYC).", "r²SCAN ΔSCF core-level binding energy from a ground state and a spin-polarised core-hole run (44 atoms, 9 k-points): 14 s on 16 vCPUs (AMD EPYC).", "Together these used 88 vCPU-minutes."]}}